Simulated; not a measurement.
{"title": "A matched pair for the selective deposition of Mo: MoO₂Cl₂, with PhSH as the inhibitor, on Mo(110) and on Si₃N₄", "precursor": "MoO₂Cl₂ [dichlorodioxomolybdenum]", "inhibitor": "PhSH [benzenethiol]", "co-reactant": "H₂ [hydrogen]", "series": ["Selective deposition: MoO₂Cl₂ [dichlorodioxomolybdenum], after each inhibitor, on two surfaces. The first is bare Mo(110), and the second is amorphous Si₃N₄ with 4.3 NH₂ and 4.3 NH per nm²"], "method": "Plane-wave PAW DFT, on periodic slabs. Learned potentials quenched any glass and proposed the poses and paths, and r²SCAN+rVV10 refined the lowest, so it gives the structures, bond lengths and charges. The other functionals' energies are single points on those structures, with hybrids only where the slab has a gap. A lower pose or path may exist, and only a few sorts of first reaction were searched. On a layer those were up to three sorts at what is left of the surface, and one attack on the inhibitor.", "known_errors": "Such calculations failed our test of whether they predict a measured selectivity. A kinetic rule, which we fixed beforehand, turned their energies into a call of growth on one surface, on the other, or with no selectivity. It was right for 22 of 50 published cases (44%), where always saying “no selectivity” is right for 25. Of the 25 selective cases it got 6 and had 3 backwards, and it called 9 of the other 25 selective. Where all the functionals agreed it was right for 19 of 38. On 24 further cases it got 11, as does that same guess. This tests the slabs, the energies and that rule together, and says nothing of any one energy's accuracy. The simpler comparisons of rates that are given here weren't tested themselves, and neither they nor the methods' agreement should be read as a forecast of whether or where a film grows. Each surface is one small, ideal patch, which is taken to stay as it is. A rate is that of the most reactive site that was found, however scarce, so a face with few such sites can seem as reactive as one with many. Steps, grain boundaries, dirt, later reactions, the precursor's decomposition in the gas and the growth of nuclei are left out, so a ratio of first steps' rates isn't a film's selectivity. This method's transition states missed our check against measurements: r²SCAN+rVV10 put 18 of 19, mostly of small molecules on silicon and metals, lower against the gas than experiments do, and was off by 0.38 eV on average (76% of their mean size, or 3.7 decades in a rate at 250 °C), and rev-vdW-DF2 by 0.30 eV (59%). A second check judged r²SCAN+rVV10's mean errors by pass marks that we fixed beforehand. Its measurements are mostly of small molecules, and its desorptions mostly of weakly bound ones, near 200 K. The 55 free-energy barriers to desorption from metals were 22% off, mostly too high, which passes, but is no better than guessing one value for all (rev-vdW-DF2 was 30% off, mostly too low, and misses). Without Au and Ag r²SCAN+rVV10's error is 32%, which would miss. The 31 on bare oxides and graphite were 18% off, which passes (rev-vdW-DF2 was 29% off, and misses). The 20 prefactors of desorption were 1.5 decades off, mostly too high, which only just passes, but is no better than guessing one value for all. The 16 free-energy barriers to a first reaction on metals were 26% off, mostly too low, which misses (rev-vdW-DF2 was 26% off, mostly too low, and misses). The 14 free-energy barriers to a layer's decomposition on metals were 51% off, mostly too high, which misses, and is no better than guessing one value for all (rev-vdW-DF2 was 50% off, and misses). The worst was four times too high, in a perfect layer that left its fragments no free site, and 3 more layers gave no value. The 10 chances that a precursor reacts at a collision were 4.2 decades off, too high in 8, which misses, and is no better than guessing one value for all (rev-vdW-DF2 was 4.0 decades off, too high in 8, and misses). About half of those references are our estimates from the dose that saturates a face, whereas the calculation is for its best site. The 12 chances that H₂ or CH₄ reacts at a collision with a metal were 1.6 decades off, too high in 12, which passes (rev-vdW-DF2 was 1.0 decades off, too high in 10, and passes). The 43 full layers' densities were 27% off, which misses. On metals the outcome was right for 42 of 43 molecules that react on heating, and 18 of 27 that leave whole, which misses. Another 5 of its slowest cases hadn't ended. No rate was checked for a precursor of Mo, Ru or Hf, on a native oxide, or for any precursor on a layer. The Si₃N₄ slab isn't in its lowest form. The values here count from the slab as it was prepared, unless they say otherwise.", "definitions": "Energies are electronic ones, in eV, with no zero-point term. A binding energy, a top and a reaction energy count from the surface and the molecule apart, and are negative where they lie lower. A reaction's top is its highest saddle, or what stands in for one, and its products may lie higher still. Its barrier is that top above the whole molecule's bound state, as it's given. No barrier was searched between that state and the gas or a path's start, so the desorption barrier is taken as the binding's size. A reaction's values are those of the site where its path was followed, and its product may lie lower at another. A table of the fastest reaction's rates takes each method's own fastest at each temperature. But on a layer each reaction's way in from the gas was followed too, and gives the top where it's the harder step. A layer's loss counts from the intact layer, with any co-reactant apart. It's that of one of the better-held molecules, so a weaker one may go sooner, and the last ones later. A method that has no value for it is given r²SCAN+rVV10's in the fates. Those and the uptakes are a freshly dosed layer's, before any co-reactant. A star marks what is bound to the surface, and ·H a molecule or ligand that has taken up a hydrogen.", "rates": {"about": "Rates are by transition-state theory, from each named method's energies on r²SCAN+rVV10's structures, with a value for each temperature. The spread is the range of the methods' logarithms. rev-vdW-DF2 and optB88-vdW are close kin, so their agreement shows little. Gases are ideal, with their translation, rigid rotation, symmetry number and spin. Calculated vibrations are r²SCAN+rVV10's harmonic ones, of the whole molecule and of the surface's light atoms that it engages. A small imaginary one counts as real, and any under 50 cm⁻¹ is raised to that. Vibrations from the clean face are r²SCAN+rVV10's harmonic ones for the same sort of state without the inhibitor, so they leave out any entropy that crowding takes. Estimated vibrations come from a rule of ours, which turns a gas's rigid motions into soft vibrations and is fitted to calculated ones, so their prefactors are only typical ones. On 919 calculated states, most of them outside that fit, it misses the free energy's thermal part by 12% on average (about 13-fold in a rate at 280 °C), and by far more with bulky ligands, so it's shifted to match a like calculated state where there is one. Every site is taken to cover 0.2 nm², to match the calculated one, to ignore its neighbours and to trap each molecule that strikes it while it's empty. Desorption follows from that by detailed balance. “At once” marks a constant over kT/h, about 10¹³ s⁻¹, where this theory fails and no spread is given. A reaction's rate is how fast an unreacted site is converted for good, if that were its only reaction. A product can fall back until its by-product leaves, or until a further step uses it up, which is assumed to take a second. Only the time that a site spends unreacted is counted, so a rate can exceed that step's. A reaction with no barrier, whose product lies below the bound molecule, is taken straight from the gas, with no wait as that molecule, so its rate is an upper limit. A layer's group that leaves as a molecule counts as lost only once it's in the gas. An H atom that splits off an arriving molecule on a metal is assumed not to return. The rate includes the wait for a molecule, so it can't exceed the collisions, and methods that all reach that limit may still differ on the barrier. Tunnelling, other conformers and a weakly bound molecule's free gliding are left out, so the spread isn't the whole error. These are single steps on an ideal face, and not rates of growth.", "celsius": [250, 400, 550], "pressures_Pa": {"precursor": 10, "inhibitor": 100, "co-reactant": 100}}, "surfaces": {"Mo(110)": {"is": "bare Mo(110)", "work_function_eV": {"r²SCAN+rVV10": 4.74}}, "Si₃N₄": {"is": "amorphous Si₃N₄ with 4.3 NH₂ and 4.3 NH per nm²", "note": "This is one patch of 1.2 nm² of one glass, whose sites differ from each other and from other patches'. Its top has tetrahedra that share an edge, which may be unusually reactive.", "slab's_band_edges_from_the_vacuum_eV": {"r²SCAN+rVV10": {"highest_filled": -4.53, "lowest_empty": -0.76}, "HSE06-D3(BJ)": {"highest_filled": -5.15, "lowest_empty": -0.75}}}}, "precursor_on_the_clean_surfaces": {"Mo(110)": {"cell": "1.12 nm², 64 atoms before the gas, 3×3 k-points and 540 eV", "doubts": ["Some of these results are doubtful; see the notes after them."], "whole_molecule": {"held_by": "4 bonds between its Mo and the face's Mo, 4 bonds between its O and the face's Mo and 5 bonds between its Cl and the face's Mo", "shortest_distances_Å": {"its Mo to the face's Mo": 2.39, "its O to the face's Mo": 1.91, "its Cl to the face's Mo": 2.51}, "its_most_stretched_bond": "Mo–Cl, by 27%", "bader_charge_of_the_bound_molecule_e": -2.42, "binding_energy_eV": {"r²SCAN+rVV10": -5.06, "rev-vdW-DF2": -4.54, "optB88-vdW": -4.52, "spread": "0.54 eV (11%)"}, "vibrations": "calculated", "desorption": {"log10_prefactor_per_second_at_400_C": 17.6, "log10_rate_constant_per_second": {"r²SCAN+rVV10": [-30.1, -19.5, -12.7], "rev-vdW-DF2": [-25.1, -15.5, -9.5], "optB88-vdW": [-24.9, -15.4, -9.4], "spread": [5.2, 4.1, 3.3]}}}, "fastest_reaction_by_r²SCAN+rVV10_at_400_C": {"equation": "MoO₂Cl₂ → MoO₂Cl* + Cl*", "doubts": ["Some of these results are doubtful; see the notes after them."], "sort": "scission of its Mo–Cl bond", "bader_charge_of_the_gas's_atoms_at_its_end_e": -2.71, "reaction_energy_eV": {"r²SCAN+rVV10": -5.98, "rev-vdW-DF2": -5.35, "optB88-vdW": -5.3, "spread": "0.68 eV (11%)"}, "vibrations": "calculated", "notes_on_the_results": {"doubts": ["No barrier was found on the path to its product, so its rate is an upper limit.", "Its reaction energy is that of a lower form of the product, to which no way was calculated."]}}, "log10_rate_of_the_fastest_reaction_per_site_per_second": {"r²SCAN+rVV10": [4.2, 4.2, 4.1], "rev-vdW-DF2": [4.2, 4.2, 4.1], "optB88-vdW": [4.2, 4.2, 4.1], "spread": [0.0, 0.0, 0.0]}, "other_reactions": [{"equation": "MoO₂Cl₂ → MoOCl* + O* + Cl*, in which further bonds part too", "doubts": ["Some of these results are doubtful; see the notes after them."], "r²SCAN+rVV10": {"top_eV": -5.16, "reaction_energy_eV": -6.15}, "notes_on_the_results": {"doubts": ["Another proposed path, which might be lower, came to nothing in DFT.", "One of its bonds parts where no saddle was located, so its saddle is that of another stage.", "Bonds other than its own changed too, and the energies include that."]}}], "notes_on_the_results": {"doubts": ["The bound molecule has a bond far longer than in the gas (Mo–Cl, by 27%), so it's only loosely called whole.", "The single point of the bound molecule has a force of 0.18 eV/Å, where the run that made its structure had 0.02. That run had no spin, and the single point has moments."]}}, "Si₃N₄": "It isn't given here."}, "inhibitor_on_the_clean_surfaces": {"Mo(110)": {"cell": "1.12 nm², 64 atoms before the gas, 3×3 k-points and 510 eV", "whole_molecule": {"held_by": "3 bonds between its S and the face's Mo and 9 bonds between its C and the face's Mo", "shortest_distances_Å": {"its S to the face's Mo": 2.43, "its C to the face's Mo": 2.19}, "its_most_stretched_bond": "C–C, by 5%", "bader_charge_of_the_bound_molecule_e": -1.35, "binding_energy_eV": {"r²SCAN+rVV10": -3.8, "rev-vdW-DF2": -3.43, "optB88-vdW": -3.12, "spread": "0.68 eV (18%)"}, "vibrations": "calculated", "desorption": {"log10_prefactor_per_second_at_400_C": 19.4, "log10_rate_constant_per_second": {"r²SCAN+rVV10": [-17.2, -9.0, -3.8], "rev-vdW-DF2": [-13.7, -6.2, -1.6], "optB88-vdW": [-10.7, -3.9, 0.3], "spread": [6.5, 5.1, 4.1]}}}, "fastest_reaction_by_r²SCAN+rVV10_at_400_C": {"equation": "PhSH → SPh* + H*, by S–H scission", "doubts": ["Some of these results are doubtful; see the notes after them."], "sort": "scission of its S–H bond", "bader_charge_of_the_gas's_atoms_at_its_end_e": -1.98, "vibrations": "calculated", "notes_on_the_results": {"doubts": ["No barrier was found on the path to its product, so its rate is an upper limit."]}}, "log10_rate_of_the_fastest_reaction_per_site_per_second": {"r²SCAN+rVV10": [5.3, 5.3, 5.2], "rev-vdW-DF2": [5.3, 5.3, 5.2], "optB88-vdW": [5.3, 5.3, 5.2], "spread": [0.0, 0.0, 0.0]}, "other_reactions": [{"equation": "PhSH → S* + C₆H₅* + H*, in which further bonds part too", "r²SCAN+rVV10": {"top_eV": -3.26}, "notes_on_the_results": {"doubts": ["Bonds other than its own changed too, and the energies include that."]}}]}, "Si₃N₄": {"cell": "1.16 nm², 105 atoms before the gas, 1×1 k-points and 510 eV", "whole_molecule": {"held_by": "1 hydrogen bond between its S and the face's H and 1 hydrogen bond between its H and the face's N", "shortest_distances_Å": {"its S to the face's H": 2.45, "its H to the face's N": 2.32}, "bader_charge_of_the_bound_molecule_e": -0.01, "binding_energy_eV": {"r²SCAN+rVV10": -0.82, "rev-vdW-DF2": -0.75, "optB88-vdW": -0.91, "HSE06-D3(BJ)": -0.97, "ωB97M-V": -0.85, "spread": "0.22 eV (27%)"}, "vibrations": "calculated", "desorption": {"log10_prefactor_per_second_at_400_C": 17.0, "log10_rate_constant_per_second": {"r²SCAN+rVV10": [10.4, 11.9, 12.8], "rev-vdW-DF2": [11.0, 12.3, 13.2], "optB88-vdW": [9.5, 11.2, 12.2], "HSE06-D3(BJ)": [8.9, 10.7, 11.9], "ωB97M-V": [10.0, 11.6, 12.6], "spread": [2.1, 1.6, 1.3]}}}, "fastest_reaction_by_r²SCAN+rVV10_at_400_C": {"equation": "NH₂* + PhSH → SPh* + NH₃", "doubts": ["Some of these results are doubtful; see the notes after them."], "sort": "condensation of its S–H with the face's N–H group", "lengths_at_its_top_Å": {"S–H, parting": 3.1, "H–N, forming": 1.01, "Si–S, forming": 2.2}, "barrier_eV": {"r²SCAN+rVV10": 0.97, "rev-vdW-DF2": 0.89, "optB88-vdW": 0.95, "HSE06-D3(BJ)": 0.98, "ωB97M-V": 0.99, "spread": "0.10 eV (10%)"}, "top_eV": {"r²SCAN+rVV10": 0.15, "rev-vdW-DF2": 0.13, "optB88-vdW": 0.04, "HSE06-D3(BJ)": 0.01, "ωB97M-V": 0.14, "spread": "0.14 eV (93%)"}, "desorption_barrier_of_the_by_product_eV": {"r²SCAN+rVV10": 0.18, "rev-vdW-DF2": 0.14, "optB88-vdW": 0.2, "HSE06-D3(BJ)": 0.16, "ωB97M-V": 0.15, "spread": "0.06 eV (33%)"}, "vibrations": "calculated", "log10_prefactor_per_second_at_400_C": 12.0, "notes_on_the_results": {"doubts": ["Another proposed path, which might be lower, came to nothing in DFT."]}}, "log10_rate_of_the_fastest_reaction_per_site_per_second": {"r²SCAN+rVV10": [-3.2, -2.5, -2.0], "rev-vdW-DF2": [-3.0, -2.3, -1.9], "optB88-vdW": [-2.1, -1.6, -1.3], "HSE06-D3(BJ)": [-1.8, -1.4, -1.1], "ωB97M-V": [-3.0, -2.3, -1.9], "spread": [1.4, 1.1, 0.9]}, "other_reactions": [{"equation": "PhSH → SPh* + H*, by S–H scission, opening one of the face's Si–N bonds", "doubts": ["Some of these results are doubtful; see the notes after them."], "r²SCAN+rVV10": {"top_eV": -0.1}, "notes_on_the_results": {"doubts": ["At 400 °C its product mostly falls back.", "Another proposed path, which might be lower, came to nothing in DFT.", "Its reaction energy is that of a lower form of the product, to which no way was calculated."]}}]}}, "inhibitor_layers": {"Si₃N₄": {"form": "a layer of C₆H₅S from PhSH, held by S–Si bonds, in place of some of the face's NH₂ (PhSH + NH₂* → C₆H₅S* + NH₃)", "molecules_in_the_cell": 4, "molecules_per_nm2": 3.4, "height_Å": 4.1, "bonds_to_the_face": {"S–Si": {"for_each_molecule": 1.0, "mean_Å": 2.17}}, "share_of_the_face_hidden_from_above": 0.96, "widest_opening_from_above_Å": 1.0, "widest_opening_with_one_missing_Å": 4.0, "face's_protons_left_in_the_cell": {"N–H": 7}, "energy_of_adding_the_first_eV": {"r²SCAN+rVV10": -0.42, "rev-vdW-DF2": -0.42, "optB88-vdW": -0.53, "HSE06-D3(BJ)": -0.69, "ωB97M-V": -0.49, "spread": "0.27 eV (64%)"}, "loss_by_heat": {"equation": "C₆H₅S* + H* → PhSH", "doubts": ["Some of these results are doubtful; see the notes after them."], "top_eV": {"r²SCAN+rVV10": 2.9, "rev-vdW-DF2": 2.68, "optB88-vdW": 2.68, "HSE06-D3(BJ)": 3.06, "ωB97M-V": 2.97, "spread": "0.38 eV (13%)"}, "reaction_energy_with_the_by_product_in_the_gas_eV": {"r²SCAN+rVV10": 3.82, "rev-vdW-DF2": 3.56, "optB88-vdW": 3.8, "HSE06-D3(BJ)": 4.09, "ωB97M-V": 3.95, "spread": "0.53 eV (14%)"}, "vibrations": "calculated and estimated", "log10_rate_per_molecule_per_second": {"r²SCAN+rVV10": [-16.5, -8.9, -4.6], "rev-vdW-DF2": [-14.0, -7.1, -3.2], "optB88-vdW": [-16.3, -8.6, -3.8], "HSE06-D3(BJ)": [-19.2, -10.8, -5.8], "ωB97M-V": [-17.8, -9.8, -5.1], "spread": [5.2, 3.7, 2.6]}, "notes_on_the_results": {"doubts": ["A constrained structure stands in for its transition state, so its rate is rough.", "The layer is crowded, in that its weakest molecule gains 0.4 eV less than a lone one in r²SCAN+rVV10. Any one molecule's loss can relieve that, so a fast loss may only thin the layer."]}}, "loss_by_H₂": {"equation": "C₆H₅S* + H₂ → PhSH + H*", "doubts": ["Some of these results are doubtful; see the notes after them."], "top_eV": {"r²SCAN+rVV10": 2.15, "rev-vdW-DF2": 2.07, "optB88-vdW": 2.12, "HSE06-D3(BJ)": 2.2, "ωB97M-V": 2.42, "spread": "0.35 eV (16%)"}, "reaction_energy_with_the_by_product_in_the_gas_eV": {"r²SCAN+rVV10": 1.06, "rev-vdW-DF2": 0.97, "optB88-vdW": 1.2, "HSE06-D3(BJ)": 1.18, "ωB97M-V": 1.15, "spread": "0.23 eV (22%)"}, "vibrations": "calculated", "log10_rate_per_molecule_per_second": {"r²SCAN+rVV10": [-17.0, -12.3, -9.4], "rev-vdW-DF2": [-16.2, -11.8, -8.9], "optB88-vdW": [-16.7, -12.1, -9.2], "HSE06-D3(BJ)": [-17.5, -12.8, -9.7], "ωB97M-V": [-19.6, -14.4, -11.0], "spread": [3.4, 2.6, 2.1]}, "notes_on_the_results": {"doubts": ["The layer is crowded, in that its weakest molecule gains 0.4 eV less than a lone one in r²SCAN+rVV10. Any one molecule's loss can relieve that, so a fast loss may only thin the layer."]}}, "notes_on_the_results": {"doubts": ["By r²SCAN+rVV10 this form wouldn't be taken up in 100 s at 100 Pa and then stay for a second, between 100 and 300 °C, so the layer may not form."]}}}, "precursor_on_a_full_layer": {"Mo(110)": {"cell": "1.54 nm², with 124 atoms in the slab and its layer, 2×2 k-points and a cutoff of 540 eV", "doubts": ["Some of these results are doubtful; see the notes after them."], "not_searched": ["No further reaction was searched, since in the learned potential the precursor reacts freely with the face itself."], "whole_molecule": {"held_by": "bonding of its Mo to the face's Mo, bonding of its O to the face's Mo and bonding of its Cl to the face's Mo", "shortest_distances_Å": {"its O to the face's Mo": 2.06, "its Mo to the face's Mo": 2.71}, "height_of_its_Mo_above_the_undisturbed_layer's_highest_heavy_atom_Å": 0.3, "bader_charge_of_the_bound_molecule_e": -1.48, "binding_energy_eV": {"r²SCAN+rVV10": -2.33, "rev-vdW-DF2": -1.97, "optB88-vdW": -2.04, "spread": "0.36 eV (15%)"}, "vibrations": "estimated", "desorption": {"log10_prefactor_per_second_at_400_C": 18.2, "log10_rate_constant_per_second": {"r²SCAN+rVV10": [-3.2, 1.6, 4.6], "rev-vdW-DF2": [0.3, 4.3, 6.8], "optB88-vdW": [-0.5, 3.7, 6.3], "spread": [3.5, 2.7, 2.2]}}}, "fastest_reaction_by_r²SCAN+rVV10_at_400_C": {"equation": "MoO₂Cl₂ → MoO₂Cl* + Cl*", "doubts": ["Some of these results are doubtful; see the notes after them."], "sort": "scission of its Mo–Cl bond", "lengths_at_its_top_Å": {"Mo–Cl, parting": 2.82}, "barrier_eV": {"r²SCAN+rVV10": 0.39, "rev-vdW-DF2": 0.39, "optB88-vdW": 0.42, "spread": "0.03 eV (8%)"}, "top_eV": {"r²SCAN+rVV10": -1.93, "rev-vdW-DF2": -1.58, "optB88-vdW": -1.63, "spread": "0.35 eV (18%)"}, "reaction_energy_eV": {"r²SCAN+rVV10": -3.3, "rev-vdW-DF2": -2.82, "optB88-vdW": -2.81, "spread": "0.49 eV (15%)"}, "vibrations": "from the clean face and estimated", "log10_prefactor_per_second_at_400_C": 13.2, "notes_on_the_results": {"doubts": ["The search moved inhibitors by up to 2.1 Å across the face, and the energies include that. No barrier to those moves was calculated, so the layer may block more than this shows."]}}, "log10_rate_of_the_fastest_reaction_per_site_per_second": {"r²SCAN+rVV10": [4.2, 4.2, 4.1], "rev-vdW-DF2": [4.2, 4.2, 2.5], "optB88-vdW": [4.2, 4.1, 2.4], "spread": [0.0, 0.1, 1.7]}, "notes_on_the_results": {"doubts": ["The search moved inhibitors by up to 2.1 Å across the face, and the energies include that. No barrier to those moves was calculated, so the layer may block more than this shows."]}}, "Si₃N₄": {"note": "These take the layer as given, though r²SCAN+rVV10 doesn't show it to stay at 250 or 400 °C.", "cell": "1.16 nm², with 141 atoms in the slab and its layer, 1×1 k-points and a cutoff of 540 eV", "whole_molecule": {"held_by": "bonding of its Mo to the face's N and hydrogen bonding of its O to the face's H", "shortest_distances_Å": {"its O to the face's H": 2.09, "its Mo to the face's N": 2.25}, "height_of_its_Mo_above_the_undisturbed_layer's_highest_heavy_atom_Å": -2.8, "bader_charge_of_the_bound_molecule_e": -0.26, "binding_energy_eV": {"r²SCAN+rVV10": -0.62, "rev-vdW-DF2": -0.41, "optB88-vdW": -0.63, "HSE06-D3(BJ)": -0.8, "ωB97M-V": -0.66, "spread": "0.39 eV (63%)"}, "vibrations": "estimated", "desorption": {"log10_prefactor_per_second_at_400_C": 17.6, "log10_rate_constant_per_second": {"r²SCAN+rVV10": [11.7, 13.0, "at once"], "rev-vdW-DF2": ["at once", "at once", "at once"], "optB88-vdW": [11.5, 12.9, "at once"], "HSE06-D3(BJ)": [9.9, 11.6, 12.7], "ωB97M-V": [11.2, 12.6, "at once"]}}}, "fastest_reaction_by_r²SCAN+rVV10_at_400_C": {"equation": "N–H* + MoO₂Cl₂ → N–MoO₂Cl* + HCl", "sort": "exchange of its Cl with the face's N–H", "lengths_at_its_top_Å": {"N–H, parting": 1.46, "Mo–Cl, parting": 2.89, "Mo–N, forming": 2.03}, "barrier_eV": {"r²SCAN+rVV10": 1.41, "rev-vdW-DF2": 1.34, "optB88-vdW": 1.39, "HSE06-D3(BJ)": 1.46, "ωB97M-V": 1.56, "spread": "0.22 eV (16%)"}, "top_eV": {"r²SCAN+rVV10": 0.79, "rev-vdW-DF2": 0.93, "optB88-vdW": 0.76, "HSE06-D3(BJ)": 0.66, "ωB97M-V": 0.89, "spread": "0.27 eV (34%)"}, "reaction_energy_with_the_by_product_in_the_gas_eV": {"r²SCAN+rVV10": 0.7, "rev-vdW-DF2": 0.77, "optB88-vdW": 0.64, "HSE06-D3(BJ)": 0.47, "ωB97M-V": 0.68, "spread": "0.30 eV (43%)"}, "desorption_barrier_of_the_by_product_eV": {"r²SCAN+rVV10": 0.34, "rev-vdW-DF2": 0.26, "optB88-vdW": 0.35, "HSE06-D3(BJ)": 0.3, "ωB97M-V": 0.37, "spread": "0.11 eV (32%)"}, "vibrations": "calculated and estimated", "log10_prefactor_per_second_at_400_C": 13.2}, "log10_rate_of_the_fastest_reaction_per_site_per_second": {"r²SCAN+rVV10": [-7.8, -6.2, -5.1], "rev-vdW-DF2": [-9.1, -7.2, -6.0], "optB88-vdW": [-7.5, -6.0, -4.9], "HSE06-D3(BJ)": [-6.5, -5.2, -4.3], "ωB97M-V": [-8.8, -6.9, -5.7], "spread": [2.6, 2.0, 1.7]}, "other_reactions": [{"equation": "[C₆H₅S]* + MoO₂Cl₂ → Cl* + [C₆H₅S]MoO₂Cl, where the inhibitor's group is in square brackets", "r²SCAN+rVV10": {"top_eV": 0.95, "reaction_energy_with_the_by_product_in_the_gas_eV": 0.17}}]}}, "precursor_on_a_layer_with_one_molecule_missing": {"Mo(110)": {"cell": "1.54 nm², with 112 atoms in the slab and its layer, 2×2 k-points and a cutoff of 540 eV", "not_searched": ["No further reaction was searched, since in the learned potential the precursor reacts freely with the face itself."], "whole_molecule": {"held_by": "bonding of its Mo to the face's Mo, bonding of its O to the face's Mo and bonding of its Cl to the face's Mo", "shortest_distances_Å": {"its O to the face's Mo": 2.1, "its Mo to the face's Mo": 2.7}, "height_of_its_Mo_above_the_undisturbed_layer's_highest_heavy_atom_Å": 0.0, "bader_charge_of_the_bound_molecule_e": -1.87, "binding_energy_eV": {"r²SCAN+rVV10": -4.79, "rev-vdW-DF2": -4.32, "optB88-vdW": -4.33, "spread": "0.47 eV (10%)"}, "vibrations": "estimated", "desorption": {"log10_prefactor_per_second_at_400_C": 18.2, "log10_rate_constant_per_second": {"r²SCAN+rVV10": [-26.9, -16.8, -10.5], "rev-vdW-DF2": [-22.4, -13.3, -7.6], "optB88-vdW": [-22.5, -13.4, -7.7], "spread": [4.5, 3.5, 2.9]}}}, "fastest_reaction_by_r²SCAN+rVV10_at_400_C": {"equation": "MoO₂Cl₂ → MoO₂Cl* + Cl*", "doubts": ["Some of these results are doubtful; see the notes after them."], "sort": "scission of its Mo–Cl bond", "reaction_energy_eV": {"r²SCAN+rVV10": -5.59, "rev-vdW-DF2": -5.13, "optB88-vdW": -5.17, "spread": "0.46 eV (8%)"}, "vibrations": "from the clean face and estimated", "notes_on_the_results": {"doubts": ["No barrier was found on the path to its product, so its rate is an upper limit.", "That nothing hinders its way from the gas is the learned potential's finding alone."]}}, "log10_rate_of_the_fastest_reaction_per_site_per_second": {"r²SCAN+rVV10": [4.2, 4.2, 4.1], "rev-vdW-DF2": [4.2, 4.2, 4.1], "optB88-vdW": [4.2, 4.2, 4.1], "spread": [0.0, 0.0, 0.0]}, "other_reactions": [{"equation": "MoO₂Cl₂ → its products* (Mo–Cl parted)", "doubts": ["Some of these results are doubtful; see the notes after them."], "r²SCAN+rVV10": {"reaction_energy_eV": -5.69}, "notes_on_the_results": {"doubts": ["No barrier was found.", "That nothing hinders its way from the gas is the learned potential's finding alone."]}}]}, "Si₃N₄": {"note": "These take the layer as given, though r²SCAN+rVV10 doesn't show it to stay at 250 or 400 °C.", "cell": "1.16 nm², with 132 atoms in the slab and its layer, 1×1 k-points and a cutoff of 540 eV", "whole_molecule": {"held_by": "bonding of its Mo to the face's N and hydrogen bonding of its O to the face's H", "shortest_distances_Å": {"its O to the face's H": 1.87, "its Mo to the face's N": 2.34}, "height_of_its_Mo_above_the_undisturbed_layer's_highest_heavy_atom_Å": -0.9, "bader_charge_of_the_bound_molecule_e": -0.19, "binding_energy_eV": {"r²SCAN+rVV10": -1.03, "rev-vdW-DF2": -0.86, "optB88-vdW": -1.07, "HSE06-D3(BJ)": -1.24, "ωB97M-V": -1.0, "spread": "0.38 eV (37%)"}, "vibrations": "estimated", "desorption": {"log10_prefactor_per_second_at_400_C": 17.3, "log10_rate_constant_per_second": {"r²SCAN+rVV10": [6.9, 9.2, 10.7], "rev-vdW-DF2": [8.6, 10.6, 11.8], "optB88-vdW": [6.6, 9.0, 10.5], "HSE06-D3(BJ)": [5.0, 7.7, 9.5], "ωB97M-V": [7.2, 9.5, 10.9], "spread": [3.6, 2.9, 2.3]}}}, "fastest_reaction_by_r²SCAN+rVV10_at_400_C": {"equation": "N–H* + MoO₂Cl₂ → N–MoO₂Cl* + HCl", "doubts": ["Some of these results are doubtful; see the notes after them."], "sort": "exchange of its Cl with the face's N–H", "lengths_at_its_top_Å": {"N–H, parting": 1.26, "Mo–Cl, parting": 3.61, "Mo–N, forming": 1.98}, "barrier_eV": {"r²SCAN+rVV10": 1.34, "rev-vdW-DF2": 1.27, "optB88-vdW": 1.32, "HSE06-D3(BJ)": 1.36, "ωB97M-V": 1.49, "spread": "0.22 eV (16%)"}, "top_eV": {"r²SCAN+rVV10": 0.31, "rev-vdW-DF2": 0.41, "optB88-vdW": 0.25, "HSE06-D3(BJ)": 0.12, "ωB97M-V": 0.49, "spread": "0.37 eV (119%)"}, "reaction_energy_with_the_by_product_in_the_gas_eV": {"r²SCAN+rVV10": 0.14, "rev-vdW-DF2": 0.18, "optB88-vdW": 0.04, "HSE06-D3(BJ)": -0.12, "ωB97M-V": 0.09, "spread": "0.30 eV (214%)"}, "desorption_barrier_of_the_by_product_eV": {"r²SCAN+rVV10": 0.75, "rev-vdW-DF2": 0.68, "optB88-vdW": 0.74, "HSE06-D3(BJ)": 0.77, "ωB97M-V": 0.67, "spread": "0.10 eV (13%)"}, "vibrations": "calculated and estimated", "log10_prefactor_per_second_at_400_C": 13.2, "notes_on_the_results": {"doubts": ["Other bonds changed too, or an inhibitor was pushed up, and the energies include that."]}}, "log10_rate_of_the_fastest_reaction_per_site_per_second": {"r²SCAN+rVV10": [-2.4, -1.9, -1.6], "rev-vdW-DF2": [-3.4, -2.7, -2.2], "optB88-vdW": [-1.9, -1.5, -1.2], "HSE06-D3(BJ)": [-0.7, -0.5, -0.4], "ωB97M-V": [-4.2, -3.3, -2.7], "spread": [3.5, 2.8, 2.3]}, "other_reactions": [{"equation": "[C₆H₅S]* + MoO₂Cl₂ → Cl* + [C₆H₅S]MoO₂Cl, where the inhibitor's group is in square brackets", "r²SCAN+rVV10": {"top_eV": 1.1, "reaction_energy_with_the_by_product_in_the_gas_eV": 0.08}}]}}, "comparison": {"about": "These are calculated steps on ideal slabs, and no forecast of whether or where a film grows, even where the methods agree. A rule that we built on such steps called 22 of 50 published cases of selective deposition rightly (44%), where always saying “no selectivity” gets 25. What follows comes from the same states as the rates above. The precursor's uptake is how often an empty site gains it for at least a second. Where the bound molecule stays that long, every collision is assumed to count, less any that a calculated saddle before that state turns back. Otherwise it's the collisions times the chance of its likeliest reaction that leaves its central atom there. It has a range where a product can fall back or carry that atom off, or where the whole molecule, if it ignored its neighbours, would fill most sites but leaves within a second, as the further step that uses that state up takes a second or no time. Where r²SCAN+rVV10 has a by-product leave within that second, its calculated exit is the further step, and gives no range. By our own criterion the inhibitor stays where a lone molecule takes the layer's form within 100 s at 100 Pa, and then can't return to the gas within a second. A form that loses an H to a metal, or an acidic one to a bare metallic nitride's N or a metal's adsorbed O (whose hop to the metal is assumed), stays instead unless it's over 0.2 eV uphill in free energy, with that H adsorbed or gone as H₂ at 0.1 Pa, and always where we lack the H's energy. The layer is then taken to be complete, unless heat removes one of its molecules, or takes one over the top of a scission on a metal (other than a β hydrogen's), within a second, which may only thin it, and the precursor then has no rate. Nor has it where a form that wouldn't last crosses such a top, or loses one of two fragments other than H, sooner than it returns to the gas. Otherwise, where no form stays the surface is taken to be clean, though a few molecules may still break there, and where only another form does, whose layer wasn't calculated, the precursor has no rate. A layer is full by our own cut-off on what a further molecule gains, and a missing molecule's site is as it was before the inhibitor came. Further bonds, cross-links and reactions of a molecule's leftover ligands are left out, and only a few sorts of loss were searched. A form that has given off a by-product is assumed not to return, though on a hydroxylated oxide it might, by taking a neighbouring OH's proton.", "the_inhibitor's_fate": {"Mo(110)": {"note": "These leave out its decomposition, which has no calculated rate.", "r²SCAN+rVV10": ["stays unless it decomposes", "stays unless it decomposes", "stays unless it decomposes"], "rev-vdW-DF2": ["stays unless it decomposes", "stays unless it decomposes", "stays unless it decomposes"], "optB88-vdW": ["stays unless it decomposes", "stays unless it decomposes", "stays unless it decomposes"]}, "Si₃N₄": {"r²SCAN+rVV10": ["reacts too slowly to stay", "reacts too slowly to stay", "stays"], "rev-vdW-DF2": ["reacts too slowly to stay", "reacts too slowly to stay", "stays"], "optB88-vdW": ["reacts too slowly to stay", "stays", "stays"], "HSE06-D3(BJ)": ["stays", "stays", "stays"], "ωB97M-V": ["reacts too slowly to stay", "reacts too slowly to stay", "stays"]}}, "at_400_C": {"the inhibitor": "By r²SCAN+rVV10, on Mo(110) the inhibitor stays unless it decomposes, and on Si₃N₄ it reacts too slowly to stay. On Mo(110) one more molecule would still lower the free energy, by about 0.9 eV, so a real layer is probably denser, and may block better. On Mo(110) no rate is given for the layer's loss by heat. On Si₃N₄ the inhibitor would react in about 10^2.5 s, so a longer dose or a slightly lower barrier would leave some of it. By optB88-vdW and HSE06-D3(BJ), on Si₃N₄ it stays. The film's own surface is like Mo(110), so in this model further doses of the inhibitor would fare on the film as they do there."}}}